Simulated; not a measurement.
{"formula": "Al2SbP", "space_group": "I-42d", "property": "vacancy", "of": {"defect": "Sb vacancy", "charge": 0}, "method": {"name": "r²SCAN+rVV10 supercell, relaxed in a fixed cell", "program": "dft", "known_error": "In 25 pure metals the vacancy's energy was 0.3 eV from the measured one on average and up to 1.1 eV off, and five vacancies other than O's in compounds with a gap were 0.2 to 1.1 eV too low; no alloy or metallic compound was checked, and of magnetic compounds only two oxides, whose O vacancies were 0.3 and 0.9 eV too high."}, "notes": ["It is in a supercell of 64 atoms that repeats every 11.6 Å.", "In the compound the chemical potential of Sb is at most its element's, and wherever it is lower, the vacancy costs less by as much.", "Only the neutral defect was calculated, though in a crystal with a gap a charged one may cost less.", "The values leave out spin–orbit coupling.", "The remaining notes are on the crystal's structure and ground state.", "The gap in r²SCAN+rVV10 is typically 20 to 30% too narrow, by our tests."], "values": {"formation_energy_with_its_atom_put_in_its_element_eV": 4.1, "the_same_with_no_atom_moved_eV": 4.51, "element_as": "rhombohedral Sb (space group R-3m)", "change_of_net_moment_muB": 1.0}, "structure": {"cell": {"a": 5.814, "c": 11.541}, "sites": [["Al", "8d", 0.2879, 0.25, 0.125], ["Sb", "4a", 0, 0, 0], ["P", "4b", 0, 0, 0.5]], "relaxed_in": "r²SCAN+rVV10", "starting_structure": "a calculated one from the Alexandria database"}, "ground_state": {"method": "r²SCAN+rVV10", "program": "dft", "energy_above_hull_meV_per_atom": 36, "magnetic_order": "none"}, "notes_on_the_results": {"notes": ["Relaxing moves the nearest atoms: 4 Al by 0.29 Å inwards.", "The crystal's gap in r²SCAN+rVV10 is 1.46 eV, and the vacancy leaves 1.0 electrons in it, about 1.0 eV above the valence band, and 1.0 empty states in it, about 1.0 eV above the valence band.", "A learned potential (PET-OMat) gave DFT its first guess, and found no other low minimum by pushing the atoms around this vacancy. From the undistorted crystal, DFT reached the same energy."]}, "run_times": {"this_property": ["The learned potential PET-OMat, relaxations of a supercell with a vacancy (63 atoms, 1 defect position): 41 s on 16 vCPUs (AMD EPYC).", "r²SCAN+rVV10 relaxation in a fixed cell, 5 runs (9 k-points): from 19 s (64 atoms, 4 steps) to 40 s (63 atoms, spin-polarised, 4 steps) on 16 vCPUs (AMD EPYC), summing to 2.2 min.", "r²SCAN+rVV10 single point, 6 runs (63 atoms, spin-polarised): from 25 s (9 k-points) to 32 s (16 k-points) on 16 vCPUs (AMD EPYC), summing to 2.8 min.", "r²SCAN+rVV10 single point, 2 runs (8 atoms): 6 s (72 k-points) and 12 s (128 k-points) on 4 vCPUs (AMD EPYC).", "Together these used 92 vCPU-minutes.", "Its runs, timed or not, include those on the perfect crystal, but not any shared ones behind its element's energy."]}}